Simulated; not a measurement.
{"formula": "Na2LiP", "space_group": "P6_3/mmc", "property": "relaxed structure and formation energy", "method": {"name": "r²SCAN", "program": "dft", "known_error": "On compounds other than oxides and halides in our tests, it missed measured formation enthalpies by 0.06 eV per atom and volumes by 1.6% on average. Its competing phases and elements may have used any of our builds. Put on one zero, their energies agreed within 0.13 meV per atom in nine of ten, but about one magnetic run in fifty ended in another state."}, "notes": ["A learned potential took the relaxation's first steps, and DFT finished it. No distortion of lower symmetry was looked for, except any that an order of spins or orbitals brings, so the crystal may be unstable against one.", "The hull is built from a list of measured and predicted phases of these elements, in the same method. Most of those were relaxed by a learned potential and then loosely by DFT, which in a few left the potential's cell as it was.", "The formation energy is relative to bcc Na, bcc Li and black P (measured enthalpies usually start from red P or else from white P, which lies higher).", "Our list of phases has no other structure of this formula, so none was compared.", "The gap in r²SCAN is typically 20 to 30% too narrow, by our tests."], "structure": {"cell": {"a": 4.548, "c": 8.923}, "sites": [["Na", "4f", "1/3", "2/3", 0.5862], ["Li", "2b", 0, 0, 0.25], ["P", "2c", "1/3", "2/3", 0.25]], "relaxed_in": "r²SCAN", "before_relaxation": {"source": "a calculated one, made by putting other elements into a structure from the Materials Project or the Crystallography Open Database and relaxing it with the learned potential PET-OMat", "space_group": "P6_3/mmc", "cell": {"a": 4.573, "c": 9.031}, "sites": [["Na", "4f", "1/3", "2/3", 0.5864], ["Li", "2b", 0, 0, 0.25], ["P", "2c", "1/3", "2/3", 0.25]]}}, "values": {"formation_energy_eV_per_atom": -0.581, "energy_above_hull_meV_per_atom": 0, "cohesive_energy_eV_per_atom": 2.36, "band_gap_eV": 1.39, "gap_is_direct": true, "least_direct_gap_eV": 1.39, "density_g_per_cm3": 1.74, "volume_Å3_per_atom": 19.98, "magnetic_order": "none", "dimensions_of_bonding": 3, "is_polar": false, "nearest_neighbours_Å": {"Li–P": 2.63, "Na–Na": 2.92}, "neighbours": {"Na": "4 Na (1 at 2.92 and 3 at 3.04 Å), 4 P at 3.00 Å and 3 Li at 3.00 Å [NaP₄ tetrahedron, angles 98 to 119°]", "Li": "3 P at 2.63 Å and 6 Na at 3.00 Å", "P": "3 Li at 2.63 Å and 8 Na at 3.00 Å"}, "lowest_mixture_of_other_formulas": [{"formula": "Na3P", "space_group": "P6_3/mmc", "share_of_atoms": 0.667, "formation_energy_eV_per_atom": -0.469, "structure_is_from": "the Materials Project"}, {"formula": "Li3P", "space_group": "P6_3/mmc", "share_of_atoms": 0.333, "formation_energy_eV_per_atom": -0.799, "structure_is_from": "the Materials Project"}], "energy_above_that_mixture_meV_per_atom": -2}, "notes_on_the_results": {"notes": ["Through its 4 P, Na shares a face with 1 Na, edges with 3 Na and 3 Li, and corners with 19 Na (Na–P–Na 98 to 180°) and 6 Li. Through its 3 P, Li shares edges with 6 Na, and corners with 12 Na and 6 Li (Li–P–Li 120°).", "The relaxed crystal is itself among the listed phases, one from OQMD.", "No moments survive from a start with parallel spins.", "The band gap is direct, at Γ."]}, "run_times": {"relaxation_and_ground_state": ["The learned potential PET-MAD, first guess at the structure, which DFT may not use (8 atoms): 13 s on 4 vCPUs (AMD EPYC).", "r²SCAN single point, 2 runs (8 atoms): 7 s (75 k-points, spin-polarised) and 7 s (320 k-points) on 4 vCPUs (AMD EPYC).", "r²SCAN relaxation (8 atoms, 75 k-points, 4 steps): 7 s on 4 vCPUs (AMD EPYC).", "r²SCAN single point with band energies, 2 runs (8 atoms, 75 k-points): 5 s (bands at 3 k-points) and 7 s (bands at 56 k-points) on 4 vCPUs (AMD EPYC).", "Together these used 3.1 vCPU-minutes."]}}